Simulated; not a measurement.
{"formula": "MnRh3Al2", "space_group": "P4/mmm", "property": "optical response and colour of a metal", "method": {"name": "r²SCAN", "program": "dft", "known_error": "In our tests on 21 metals, its reflectance near 633 nm missed the measured one by 4 percentage points in the median, but by 19 to 28 in copper, TiN and AuAl₂, and in an earlier test by 38 in VN."}, "notes": ["The spectrum is that of independent particles, without local fields or spin–orbit coupling. The free electrons' damping isn't calculated, but taken as 0.1 eV. The transitions between bands are smeared by 0.1 eV, and their lifetimes, which would smooth peaks and dips, are left out.", "A reflectance is a flat surface's at normal incidence, and the colour is that of its mirror reflection in daylight. They and ε are means over polarisations. The film is free-standing and has that mean ε, and the sunlight is AM1.5G. The sphere is far smaller than the wavelength, and a value for a range is a mean over photon energy.", "These are the figures of the magnetic order that is given, and can change much with that order. The plasma energy and colour can be far off if the moments are false.", "The lowest plasmon is taken as the first energy at which ε₁ rises through zero with an ε₂ under 2, or under 5 if that zero is sharp. The strongest peak of energy loss can lie far higher. Over 8 eV ε₁ often grazes zero, so the plasmon can be many eV wide, and another zero could have counted. Its energy hasn't been tested against measurement.", "The remaining notes are on the crystal's structure and ground state.", "r²SCAN can give a metal moments that are too large, or that the real one lacks, and can choose the wrong order."], "structure": {"cell": {"a": 2.998, "c": 9.016}, "sites": [["Mn", "1a", 0, 0, 0], ["Rh", "1d", 0.5, 0.5, 0.5], ["Rh", "2h", 0.5, 0.5, 0.1758], ["Al", "2g", 0, 0, 0.3322]], "relaxed_in": "r²SCAN", "starting_structure": "a calculated one from the Alexandria database"}, "values": {"unscreened_plasma_energy_of_free_electrons_eV": 3.88, "least_unscreened_plasma_energy_over_polarisations_eV": 2.34, "polarisation_of_plasmon_and_onset": "across c", "lowest_plasmon_eV": 19.26, "interband_onset_eV": null, "reflectance_percent": {"450 nm": 46, "550 nm": 53, "633 nm": 56, "650 nm": 56}, "permittivity_at_633_nm": {"ε1": -1.5, "ε2": 21}, "interband_ε2": {"0.5 eV": 45, "0.75 eV": 37, "1 eV": 34, "1.25 eV": 28, "1.5 eV": 24, "2 eV": 20, "3 eV": 11, "5 eV": 7.1}, "plasmonic_quality_−ε1/ε2_at_633_nm": 0.07, "colour_CIELAB": {"L*": 78, "a*": 0, "b*": 7, "C*": 7}, "sunlight_absorbed_by_an_opaque_piece_percent": 44, "daylight_through_a_10_nm_film_percent": 26, "width_of_hyperbolic_range_eV": 0.0, "absorption_of_a_small_sphere_in_water_um2_per_um3": {"400 to 700 nm": 18, "700 to 1350 nm": 5.3}, "mean_interband_ε2_from_800_to_2500_nm": 33}, "ground_state": {"method": "r²SCAN", "program": "dft", "energy_above_hull_meV_per_atom": 15, "magnetic_order": "antiferromagnetic"}, "notes_on_the_results": {"notes": ["The free electrons' plasma energy is 3.88 eV (4.5 across c and 2.3 along c). The plasmon is given for light polarised across c, where the crystal conducts best. That polarisation's ε₁ first rises through zero at 1.16 eV, but with an ε₂ of 25 that is too damped to count as a plasmon. The lowest zero that is sharp, or has little loss, is the plasmon at 19.26 eV.", "Up to 8 eV, the mean ε₂ of the transitions between bands has a local peak of 7.3 at 6.0 eV. For light polarised across c, the ε₂ of the transitions between bands is already over 1 at 0.3 eV, the lowest energy that is looked at, so no onset is given. A clear window, in which it stays under 1 just above the plasmon, is looked for only where the plasmon lies under 5 eV.", "At 633 nm, depending on the polarisation, it reflects 58% across c and 52% along c, a contrast of 6 points.", "The absorption of a small sphere of it in water has no strong, clear peak between 0.5 and 5 eV, but rises to 65 μm² per μm³ by 5 eV. The sphere's plasmon needs ε₁ near −3.5 and a small ε₂.", "From 1.17 eV to 1.90 eV, ε₁ is negative for one polarisation and positive for another, and that is the widest of several such stretches. But to count as hyperbolic it has to be larger in size than ε₂ in both, and no such range is 0.05 eV wide. Within that stretch it comes nearest at 1.40 eV, where ε is 4.2 + 24i across c and −8.5 + 30i along c.", "The remaining notes are on the crystal's structure and ground state.", "The crystal lies 15 meV per atom above another structure of this formula, one built by analogy with a form of MnNi₃Al₂, in space group P-3m1."]}, "run_times": {"this_property": ["r²SCAN single point with independent-particle optics (12 atoms, 576 k-points, 288-point k-mesh for the optics, 165 bands, k·p interpolation between the k-points, spin-polarised): 92 s on 16 vCPUs (AMD EPYC)."]}}